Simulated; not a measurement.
{"formula": "YPt7", "space_group": "Fm-3m", "property": "relaxed structure and formation energy", "method": {"name": "r²SCAN", "program": "our DFT code", "known_error": "On alloys and other crystals with few anions or none in our tests, it missed measured formation enthalpies by 0.05 eV per atom and volumes by 1.5% on average. Its competing phases and elements may have used any of our builds. Put on one zero, their energies agreed within 0.13 meV per atom in nine of ten, but about one magnetic run in fifty ended in another state."}, "notes": ["A learned potential took the relaxation's first steps, and DFT finished it. No distortion of lower symmetry was looked for, except any that an order of spins or orbitals brings, so the crystal may be unstable against one.", "The values with spin–orbit coupling rest on a further run, with no atom moved. All the others leave it out. In our tests on six compounds, our DFT code and VASP differed by 0.01 eV per atom on average in the coupling's effect on the formation energy.", "The hull is built from a list of measured and predicted phases of these elements, in the same method. Most of those were relaxed by a learned potential and then loosely by DFT, which in a few left the potential's cell as it was.", "In our tests the cohesive energies of 22 transition metals missed by 0.4 eV per atom on average, and a compound carries its elements' errors in proportion.", "The states at the Fermi level are averaged over about 0.1 eV.", "A label such as Pt1 counts that element's sites, in the structure's order.", "The formation energy is relative to hcp Y (ferromagnetic in r²SCAN, unlike the real metal; the moments lower that metal by about 40 meV per Y atom) and fcc Pt.", "Our list of phases has no other structure of this formula, so none was compared."], "values": {"formation_energy_eV_per_atom": -0.502, "energy_above_hull_meV_per_atom": 53, "cohesive_energy_eV_per_atom": 5.99, "band_gap_eV": 0.0, "states_at_fermi_level_per_eV_per_atom": 1.08, "unenhanced_sommerfeld_coefficient_mJ_per_K2_per_mol_of_atoms": 2.56, "density_g_per_cm3": 18.63, "volume_Å3_per_atom": 16.21, "magnetic_order": "none", "formation_energy_with_spin_orbit_eV_per_atom": -0.473, "band_gap_with_spin_orbit_eV": 0.0, "states_at_fermi_level_with_spin_orbit_per_eV_per_atom": 0.99, "dimensions_of_bonding": 3, "is_polar": false, "nearest_neighbours_Å": {"Pt–Pt": 2.84, "Y–Pt": 2.84}, "neighbours": {"Y": "12 Pt at 2.84 Å [cuboctahedron]", "Pt1": "12 Pt at 2.84 Å [cuboctahedron]", "Pt2": "2 Y at 2.84 Å and 10 Pt at 2.84 Å [cuboctahedron]"}, "lowest_mixture_of_other_formulas": [{"formula": "YPt5", "space_group": "P6/mmm", "share_of_atoms": 0.75, "formation_energy_eV_per_atom": -0.741, "structure_is_by_analogy": true}, {"formula": "Pt", "share_of_atoms": 0.25}], "energy_above_that_mixture_meV_per_atom": 53}, "structure": {"cell": {"a": 8.035}, "sites": [["Y", "4a", 0, 0, 0], ["Pt", "4b", 0.5, 0.5, 0.5], ["Pt", "24d", 0, 0.25, 0.25]], "relaxed_in": "r²SCAN", "before_relaxation": {"source": "a calculated one from the Alexandria database", "space_group": "Fm-3m", "cell": {"a": 8.103}, "sites": [["Y", "4a", 0, 0, 0], ["Pt", "4b", 0.5, 0.5, 0.5], ["Pt", "24d", 0, 0.25, 0.25]]}}, "notes_on_the_results": {"notes": ["No lower state came from starting with parallel or opposed spins."]}, "run_times": {"relaxation_and_ground_state": ["The learned potential PET-MAD, first guess at the structure, which DFT may not use (8 atoms): 11 s on 4 vCPUs (AMD EPYC).", "Our DFT code, r²SCAN single point, 16 runs: from 3 s (8 atoms, 6×6×6 k-mesh, light settings) to 26 s (16 atoms, 108 k-points, spin-polarised, light settings) on 4 vCPUs, summing to 2.1 min.", "Our DFT code, r²SCAN relaxation (8 atoms, 7×7×7 k-mesh, 4 steps): 8 s on 4 vCPUs (AMD EPYC).", "Our DFT code, r²SCAN single point with band energies (8 atoms, 7×7×7 k-mesh, bands at 72 k-points): 10 s on 4 vCPUs (Intel Xeon).", "Our DFT code, r²SCAN single point with density of states (8 atoms, 5×5×5 k-mesh, 10×10×10 k-mesh for the density of states): 9 s on 4 vCPUs (Intel Xeon).", "Our DFT code, r²SCAN+SOC single point with density of states (8 atoms, 5×5×5 k-mesh, 10×10×10 k-mesh for the density of states): 8 s on 16 vCPUs (Intel Xeon).", "Together these used 13 vCPU-minutes."]}}